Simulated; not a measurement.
{"material": "amorphous Ge₄₈S₅₂", "family": "infrared chalcogenide glasses", "design": {"base": "S", "second": "Ge", "second_percent": 48, "third": null, "third_percent": 0, "fourth": null, "fourth_percent": 0}, "nominal_atomic_percent": {"Ge": 48.0, "S": 52.0}, "method": "One cell of this glass, which learned potentials quenched from the melt and DFT then relaxed. One cell's values scatter about the glass's. The melts were cooled under a load, which was chosen to bring six trial glasses near their measured densities. So fast a quench leaves more disorder than a real glass has, and the composition may really crystallise or unmix. VASP then calculated the cells in r²SCAN+rVV10 at one k-point, without spin. A cell counts as relaxed if no force is over 0.15 eV/Å. A learned potential proposes how the ions follow a strain or a field, and directions in which it slides are pinned. That can leave one cell's modulus a fifth too high. The moduli are Voigt's averages, an upper bound. Neighbours are counted within 0.4 Å of the sum of their covalent radii but not across four-membered rings, and their means are over the atoms. The mean bond length averages each kind of bond's median. The formation energy is from the elements' crystals and molecules, whose runs had their own cutoff and k-meshes, with no correction. The electrons' responses are plain r²SCAN's. The spectrum is of independent electrons on a finer mesh, with the empty bands raised by HSE06's shift. Tauc's line is fitted where α is 100,000 to 400,000 per cm. The index is at 1550 nm, from that spectrum alone. The index leaves out the defects' absorption, below the Tauc gap or under 0.25 eV in r²SCAN. A nearly gapless cell's index can be a fifth from the others'.", "check_against_measurements": {"summary": "Against measurements on chalcogenide films and glasses, this method's mean error, and its root-mean-square error in a change, were: density 3% low and 4% (32 cases, and 1 with no value); Young's modulus 14% low and 20% (32 cases); index 7% high and 11% (18 cases); dielectric constant κ 4% high and 24% (8 cases, and 2 with no value); Tauc gap 22% low and 29% (27 cases). Over amorphous materials of all sorts, they were 1% high and 2% for 50 bond lengths, and 1% high and 13% for 53 coordination numbers. Between like materials the Tauc gap did no better than predicting no change. There were too few cases to judge dielectric constant κ. No formation energy or thermal conductivity was compared.", "properties": {"density": {"bar": "met", "least_change_taken_as_resolved": "10%"}, "Young's modulus": {"bar": "missed, with an error in a change of 20%, against a bar of 13% and 44% for predicting no change", "least_change_taken_as_resolved": "22%"}, "refractive index": {"bar": "missed, with an error in a change of 11%, against a bar of 3.5% and 22% for predicting no change", "least_change_taken_as_resolved": "13%"}, "mean bond length": {"bar": "missed, with an error in a change of 2.7% among films, against a bar of 2% and 22% for predicting no change", "least_change_taken_as_resolved": "4%"}, "mean coordination number": {"bar": "missed, with an error in a change of 13% (15% among films), against a bar of 10% and 69% for predicting no change", "least_change_taken_as_resolved": "17%"}}, "failed": {"Tauc gap, between like materials": "an error in a change of 29%, against a bar of 9% and 24% for predicting no change"}}, "atoms_in_the_cell": {"Ge": 48, "S": 52}, "density_g_per_cm3": 3.415, "youngs_modulus_gpa": 29.27, "mean_coordination": 2.94, "mean_bond_length_angstrom": 2.334, "formation_energy_ev_per_atom": -0.19, "bulk_modulus_gpa": 19.919, "shear_modulus_gpa": 11.66, "failures": [], "structure_from_the_learned_potential": {"cubic_cell_side_angstrom": 13.526, "positions_angstrom": {"Ge": [[9.556, 9.248, 2.012], [5.603, 2.146, 2.058], [6.556, 7.944, 9.25], [1.118, 12.913, 5.993], [9.456, 3.639, 2.627], [0.318, 10.077, 3.19], [8.135, 5.284, 7.718], [5.478, 6.966, 0.424], [12.601, 2.272, 7.258], [1.559, 1.431, 9.972], [2.987, 11.847, 3.01], [7.939, 2.545, 5.373], [10.998, 7.759, 3.582], [12.119, 4.033, 12.562], [6.457, 2.499, 7.36], [2.878, 4.649, 3.004], [4.764, 10.152, 2.387], [10.697, 0.006, 12.114], [0.56, 9.81, 12.17], [12.509, 8.844, 6.697], [12.434, 1.62, 12.797], [8.137, 2.458, 12.724], [5.01, 6.465, 7.988], [6.108, 7.971, 11.651], [2.18, 4.549, 8.039], [2.999, 1.903, 4.579], [4.319, 3.243, 8.552], [4.315, 11.756, 9.029], [9.08, 9.998, 7.293], [12.223, 6.163, 7.053], [1.44, 1.233, 1.599], [4.875, 3.689, 12.754], [0.502, 10.561, 7.694], [13.06, 6.957, 0.196], [1.512, 10.432, 9.981], [10.317, 3.021, 6.077], [11.676, 13.137, 2.897], [7.428, 8.631, 0.789], [7.401, 12.848, 6.121], [7.878, 4.857, 11.968], [10.873, 10.538, 0.364], [4.674, 9.98, 11.918], [7.303, 9.858, 4.457], [10.084, 5.289, 13.128], [11.631, 10.026, 11.526], [2.668, 10.398, 13.362], [12.8, 4.528, 10.241], [7.986, 11.213, 10.854]], "S": [[0.317, 4.344, 6.708], [6.016, 1.593, 13.138], [8.124, 9.014, 11.994], [11.879, 9.849, 4.717], [4.19, 0.386, 3.449], [6.656, 4.929, 0.459], [2.403, 12.488, 10.253], [2.997, 8.93, 1.503], [11.719, 12.207, 10.691], [11.104, 2.95, 3.949], [9.66, 12.43, 0.237], [0.065, 4.825, 0.524], [6.502, 0.311, 7.898], [3.566, 9.477, 9.692], [8.662, 11.005, 3.17], [13.043, 12.613, 7.477], [6.165, 10.535, 0.632], [9.27, 1.979, 1.145], [7.739, 0.582, 4.329], [11.8, 2.743, 9.369], [10.919, 9.368, 8.289], [11.076, 7.29, 12.741], [3.015, 12.402, 0.742], [2.442, 1.098, 6.583], [7.579, 4.046, 3.763], [3.613, 3.13, 1.202], [1.069, 1.276, 12.344], [13.088, 7.847, 2.298], [8.985, 1.058, 11.152], [6.35, 5.625, 6.396], [2.887, 6.59, 7.282], [5.901, 8.45, 3.471], [1.275, 2.878, 3.527], [1.53, 4.475, 10.197], [8.497, 8.498, 5.774], [9.895, 5.313, 6.309], [4.296, 3.658, 4.688], [2.242, 10.998, 6.299], [4.995, 5.072, 9.726], [9.969, 5.633, 1.835], [1.075, 7.612, 12.274], [8.54, 6.906, 9.139], [5.674, 11.875, 11.151], [12.696, 11.405, 1.559], [3.926, 1.753, 10.132], [0.436, 13.16, 3.883], [7.239, 10.096, 8.701], [5.969, 11.235, 5.595], [12.149, 6.45, 9.298], [12.57, 1.47, 1.526], [8.038, 3.332, 8.761], [9.422, 12.1, 6.711]]}}, "structure_relaxed_by_dft": {"cubic_cell_side_angstrom": 13.582, "positions_angstrom": {"Ge": [[9.55, 9.324, 2.011], [5.682, 2.316, 2.149], [6.474, 8.019, 9.279], [1.053, 12.758, 5.997], [9.532, 3.735, 2.634], [0.242, 9.999, 3.23], [8.184, 5.399, 7.749], [5.471, 7.064, 0.399], [12.714, 2.139, 7.232], [1.684, 1.193, 9.829], [3.014, 12.057, 3.185], [8.044, 2.594, 5.414], [10.94, 7.812, 3.621], [12.188, 4.044, 12.526], [6.526, 2.563, 7.397], [2.859, 4.662, 3.435], [4.722, 10.3, 2.412], [10.628, 0.019, 12.176], [0.5, 9.834, 12.124], [12.304, 8.737, 6.759], [12.358, 1.609, 12.881], [8.177, 2.543, 12.843], [5.009, 6.412, 8.104], [6.019, 8.136, 11.683], [2.251, 4.414, 8.164], [2.984, 1.808, 4.636], [4.382, 3.199, 8.667], [4.319, 11.73, 9.002], [9.045, 10.061, 7.354], [12.298, 6.022, 6.857], [1.668, 1.254, 0.908], [4.915, 3.914, 12.956], [0.4, 10.366, 7.679], [13.117, 6.958, 0.21], [1.506, 10.339, 9.916], [10.43, 3.168, 6.075], [11.835, 13.182, 2.895], [7.423, 8.764, 0.745], [7.443, 12.949, 6.127], [7.918, 4.924, 11.954], [10.89, 10.613, 0.358], [4.822, 10.24, 12.244], [7.302, 9.963, 4.473], [10.151, 5.317, 13.071], [11.576, 10.108, 11.552], [2.575, 10.559, 13.386], [12.883, 4.436, 10.166], [8.022, 11.278, 10.832]], "S": [[0.613, 4.009, 6.742], [6.03, 1.77, 13.295], [8.117, 9.101, 11.996], [11.821, 9.86, 4.751], [4.321, 0.43, 3.457], [6.787, 5.123, 0.453], [2.412, 12.424, 10.276], [2.999, 9.074, 1.467], [11.647, 12.297, 10.718], [11.232, 3.142, 3.937], [9.625, 12.484, 0.251], [0.065, 4.806, 0.478], [6.596, 0.355, 7.919], [3.568, 9.488, 9.597], [8.639, 11.106, 3.145], [13.038, 12.459, 7.487], [6.19, 10.755, 0.623], [9.364, 2.034, 1.175], [7.855, 0.631, 4.35], [12.059, 2.503, 9.416], [10.842, 9.497, 8.437], [11.169, 7.331, 12.736], [2.886, 12.566, 0.857], [2.5, 0.794, 6.596], [7.668, 4.13, 3.807], [3.777, 3.471, 1.403], [0.837, 0.938, 12.198], [13.091, 7.788, 2.348], [8.933, 1.131, 11.229], [6.356, 5.646, 6.469], [2.902, 6.483, 7.383], [5.903, 8.575, 3.432], [1.352, 2.836, 3.576], [1.546, 4.43, 10.304], [8.479, 8.577, 5.792], [9.874, 5.484, 6.254], [4.296, 3.54, 4.995], [2.106, 10.783, 6.222], [5.092, 5.025, 9.853], [10.025, 5.69, 1.727], [1.113, 7.662, 12.4], [8.49, 7.022, 9.214], [5.742, 11.989, 11.129], [12.75, 11.393, 1.559], [4.006, 1.616, 10.189], [0.49, 13.232, 3.905], [7.184, 10.178, 8.721], [5.976, 11.345, 5.618], [12.121, 6.282, 9.168], [12.852, 1.363, 1.495], [8.173, 3.426, 8.768], [9.444, 12.13, 6.693]]}}, "run_times": ["melt and quench on a learned NEP in LAMMPS, and an anneal on PET-MAD-S 1.6, 6 runs (100 atoms): 1,173 to 1,345 s each on 4 vCPUs (AMD EPYC).", "r²SCAN+rVV10 relaxation in VASP, 6 runs (100 atoms): 387 to 1,064 s each on 16 vCPUs (AMD EPYC, Intel Xeon).", "r²SCAN response to a field in VASP, 3 runs (100 atoms): 2,026 to 2,572 s each on 16 vCPUs (AMD EPYC).", "r²SCAN+rVV10 force constants in VASP, 3 runs (100 atoms): 483 to 905 s each on 16 vCPUs (AMD EPYC).", "r²SCAN+rVV10 elastic constants in VASP, 6 runs (100 atoms): 659 to 1,335 s each on 16 vCPUs (AMD EPYC, Intel Xeon).", "HSE06 levels in VASP, 4 runs (100 atoms): 108 to 222 s each on 16 vCPUs (AMD EPYC, Intel Xeon).", "r²SCAN optical spectrum in VASP, 4 runs (100 atoms): 519 to 815 s each on 16 vCPUs (AMD EPYC).", "r²SCAN response to a field in VASP, with no result: 93 s on 16 vCPUs (AMD EPYC)."]}